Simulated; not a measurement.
{"formula": "RbBe2Br5", "space_group": "C2", "property": "spin–orbit splittings at the band edges", "method": {"name": "r²SCAN with spin–orbit coupling", "program": "dft", "known_error": "In our tests on 11 semiconductors with no atom heavier than tellurium, r²SCAN's split-off energies were typically 5% under the measured ones (in Carrier and Wei, arXiv:cond-mat/0403409), while its gaps are usually too narrow, and its spin splittings have had only one test against measurement (Sakano et al., arXiv:1205.3005)."}, "notes": ["The bands, and so the gap, were made self-consistent with spin–orbit coupling, with no atom moved.", "Coordinates of k are in the reciprocal axes of the conventional cell.", "The remaining notes are on the crystal's structure and ground state.", "The gap of a halide in r²SCAN+rVV10 is typically 25 to 35% too narrow, by our tests."], "structure": {"cell": {"a": 10.962, "b": 5.491, "c": 7.434, "beta": 99.25}, "sites": [["Rb", "2a", 0, 0, 0], ["Be", "4c", 0.1646, 0.681, 0.5904], ["Br", "2b", 0, 0.9141, 0.5], ["Br", "4c", 0.1623, 0.5001, 0.8407], ["Br", "4c", 0.1791, 0.4433, 0.3571]], "relaxed_in": "r²SCAN+rVV10", "starting_structure": "a guess, made by putting other elements into another crystal's structure, and relaxing or resizing it with learned potentials"}, "values": {"r²SCAN_gap_without_the_coupling_eV": 5.55, "r²SCAN_gap_with_the_coupling_eV": 5.43, "valence_top_at": "near k = (0.04, 0, −0.04)", "conduction_bottom_at": "Γ", "valence_spin_splitting_meV": 10, "valence_spin_splitting_coefficient_α_eV_Å": 0.15, "conduction_spin_splitting_meV": 0, "conduction_spin_splitting_coefficient_α_eV_Å": "under 0.05"}, "ground_state": {"method": "r²SCAN+rVV10", "program": "dft", "energy_above_hull_meV_per_atom": 0, "magnetic_order": "none"}, "notes_on_the_results": {"notes": ["Without the coupling, neither edge is a threefold level that lies clear of the other bands, so no split-off energy is given.", "Spins at the valence edge: the band's two branches lie 10 meV apart. The edge lies 0.040 Å⁻¹ from Γ, where time reversal makes them meet, and 1.9 meV higher than the band there. Near Γ they part by 2αk, with a linear coefficient α of 0.15 eV Å along [3 0 −2] and 0.05 across it. The spins keep mostly to one axis, roughly along [0 0 1]. Their component along it makes up 100% of their squared length, with each direction of k weighted by its splitting squared. But the spin–orbit field that splits the branches keeps less to one axis than the spins do, since they follow it more fully along some axes than along others. The field's share, which is the largest α² over the sum of α² along α's three principal axes, is 86%, and counts as the overall share. Rashba's pattern makes up 28% of the spins' squared length, with the same weights.", "Spins at the conduction edge: the band's two branches lie within 1 meV of each other. Near Γ they have no splitting that is linear in k, or one with a coefficient under 0.05 eV Å. The fit gives about 0.012, which is too small to be resolved here."]}, "run_times": {"this_property": ["r²SCAN single point, 2 runs (8 atoms): 8 s (48 k-points) and 17 s (200 k-points) on 4 vCPUs (Intel Xeon).", "r²SCAN single point with band energies, 3 runs (8 atoms, 48 k-points): from 9 s (bands at 15 k-points) to 18 s (bands at 87 k-points) on 4 vCPUs (Intel Xeon), summing to 43 s.", "r²SCAN+SOC single point with band energies (8 atoms, 48 k-points, with a search for the band edges over many further k-points): 25 s on 16 vCPUs (Intel Xeon).", "Together these used 11 vCPU-minutes."]}}